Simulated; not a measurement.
{"formula": "ScZr2N2", "space_group": "Immm", "property": "relaxed structure and formation energy", "method": {"name": "r²SCAN", "program": "dft", "known_error": "On compounds other than oxides and halides in our tests, it missed measured formation enthalpies by 0.06 eV per atom and volumes by 1.6% on average. Its competing phases and elements may have used any of our builds. Put on one zero, their energies agreed within 0.13 meV per atom in nine of ten, but about one magnetic run in fifty ended in another state."}, "notes": ["A learned potential took the relaxation's first steps, and DFT finished it. No distortion of lower symmetry was looked for, except any that an order of spins or orbitals brings, so the crystal may be unstable against one.", "The hull is built from a list of measured and predicted phases of these elements, in the same method. Most of those were relaxed by a learned potential and then loosely by DFT, which in a few left the potential's cell as it was.", "In our tests the cohesive energies of 22 transition metals missed by 0.4 eV per atom on average, and a compound carries its elements' errors in proportion.", "The states at the Fermi level are averaged over about 0.1 eV.", "The formation energy is relative to hcp Sc (ferromagnetic in r²SCAN, unlike the real metal; the moments lower that metal by about 40 meV per Sc atom), ω-Zr (lower in r²SCAN than its usual form) and N₂ molecules.", "Our list of phases has no other structure of this formula, so none was compared."], "structure": {"cell": {"a": 3.275, "b": 4.529, "c": 9.784}, "sites": [["Sc", "2a", 0, 0, 0], ["Zr", "4i", 0, 0, 0.319], ["N", "4j", 0.5, 0, 0.1635]], "relaxed_in": "r²SCAN", "before_relaxation": {"source": "a calculated one from the Alexandria database", "space_group": "Immm", "cell": {"a": 3.295, "b": 4.562, "c": 9.796}, "sites": [["Sc", "2a", 0, 0, 0], ["Zr", "4i", 0, 0, 0.319], ["N", "4j", 0.5, 0, 0.1631]]}}, "values": {"formation_energy_eV_per_atom": -1.602, "energy_above_hull_meV_per_atom": 107, "cohesive_energy_eV_per_atom": 6.6, "band_gap_eV": 0.0, "states_at_fermi_level_per_eV_per_atom": 0.57, "unenhanced_sommerfeld_coefficient_mJ_per_K2_per_mol_of_atoms": 1.35, "density_g_per_cm3": 5.84, "volume_Å3_per_atom": 14.51, "magnetic_order": "none", "dimensions_of_bonding": 3, "is_polar": false, "nearest_neighbours_Å": {"Zr–N": 2.24, "Sc–N": 2.29}, "neighbours": {"Sc": "4 N at 2.29 Å, 10 Zr (2 at 3.12 and 8 at 3.31 Å) and 2 Sc at 3.28 Å", "Zr": "4 N (2 at 2.24 and 2 at 2.27 Å), 7 Zr (4 at 3.10, 2 at 3.28 and 1 at 3.54 Å) and 5 Sc (1 at 3.12 and 4 at 3.31 Å)", "N": "4 Zr (2 at 2.24 and 2 at 2.27 Å) and 2 Sc at 2.29 Å"}, "lowest_mixture_of_other_formulas": [{"formula": "Sc5ZrN6", "space_group": "C2/m", "share_of_atoms": 0.48, "formation_energy_eV_per_atom": -2.178, "structure_is_from": "Alexandria"}, {"formula": "Zr2N", "space_group": "P4_2/mnm", "share_of_atoms": 0.42, "formation_energy_eV_per_atom": -1.38, "structure_is_from": "the Materials Project"}, {"formula": "Zr4N", "space_group": "Cmce", "share_of_atoms": 0.1, "formation_energy_eV_per_atom": -0.83, "structure_is_from": "Alexandria"}], "energy_above_that_mixture_meV_per_atom": 107}, "notes_on_the_results": {"notes": ["Through its 4 N, Sc shares edges with 2 Sc and 2 Zr, and corners with 12 Zr. Through its 4 N, Zr shares edges with 1 Sc and 4 Zr, and corners with 6 Sc and 4 Zr (Zr–N–Zr 94 to 171°).", "No lower state came from starting with parallel or opposed spins."]}, "run_times": {"relaxation_and_ground_state": ["The learned potential PET-MAD, first guess at the structure, which DFT may not use (5 atoms): 13 s on 4 vCPUs (Intel Xeon).", "r²SCAN single point, 12 runs: from 4 s (5 atoms, 576 k-points, light settings) to 24 s (10 atoms, 240 k-points, spin-polarised, light settings) on 4 vCPUs, summing to 2.4 min.", "r²SCAN relaxation (5 atoms, 540 k-points, 5 steps): 9 s on 4 vCPUs (Intel Xeon 6975P-C).", "r²SCAN single point with band energies (5 atoms, 576 k-points, bands at 478 k-points): 12 s on 4 vCPUs (Intel Xeon 6975P-C).", "Together these used 12 vCPU-minutes."]}}